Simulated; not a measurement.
{"formula": "ScTaS4", "space_group": "P2/m", "property": "Seebeck coefficient against doping and temperature", "of": {"carriers": "electrons"}, "method": {"name": "Boltzmann equation at a constant relaxation time, on r²SCAN's bands with spin–orbit coupling and without rVV10", "program": "The DFT code and BoltzTraP2 26.3.1", "known_error": "In our tests on 18 doped crystals with gaps under 1 eV in r²SCAN, it missed 76 measured coefficients by 24 μV/K in the median, and nine in ten by under 100."}, "notes": ["BoltzTraP2 interpolated the bands from 497 k-points that symmetry leaves distinct, and misses further points near the edges by about 1 meV.", "The undoped values hang on the gap, and the coefficient above all on the assumption that electrons and holes have the same relaxation time. At 300 K they hold only for a perfect crystal, since a real one's defects can outnumber so few carriers.", "Each mass is that of one parabolic band with as many electrons and the same conductivity or Seebeck coefficient. Those are of the electrons alone, and count the undoped crystal's own among them.", "While one sign of carrier conducts, the coefficient depends on how the relaxation time changes with energy, and not on its length. The second set of values has scattering in proportion to the density of states, which in doped crystals missed measurements by more, nearly always falling short, and sometimes had the wrong sign.", "The highest power factor is sought among the dopings of 10¹⁷ to 10²¹ per cm³ that give the coefficient the carriers' own sign, and leave the Fermi level within 0.5 eV of the gap.", "Doping only moves the Fermi level in the static crystal's bands, which is crude at 10²¹ per cm³. Phonon drag and polarons are left out, and whether the crystal can be so doped or so heated isn't calculated."], "caution": "Some of these results are doubtful; see the notes after them.", "structure": {"cell": {"a": 6.214, "b": 3.538, "c": 5.781, "beta": 90.02}, "sites": [["Sc", "1a", 0, 0, 0], ["Ta", "1e", 0.5, 0.5, 0], ["S", "2m", 0.3451, 0, 0.2476], ["S", "2n", 0.1837, 0.5, 0.755]], "relaxed_in": "r²SCAN+rVV10", "starting_structure": "a calculated one from the Alexandria database"}, "values": {"net_doping_per_cm3": [1e+18, 1e+19, 1e+20, 1e+21], "seebeck_coefficient_microvolt_per_K": {"300 K": [-497, -314, -160, -44], "600 K": [-108, -278, -246, -73], "900 K": [-56, -93, -232, -93]}, "seebeck_coefficient_with_scattering_by_density_of_states_microvolt_per_K": {"300 K": [-408, -222, -71, -66], "600 K": [-139, -241, -174, -88], "900 K": [-89, -117, -203, -100]}, "seebeck_coefficient_by_axis_microvolt_per_K": {"best conducting": {"300 K": [-509, -319, -165, -45], "600 K": [-348, -382, -253, -74], "900 K": [-249, -264, -268, -94]}, "second": {"300 K": [-420, -271, -102, 20], "600 K": [380, 249, -145, 2], "900 K": [319, 318, 145, -38]}, "third": {"300 K": [-356, -274, -116, 21], "600 K": [334, 185, -128, -10], "900 K": [355, 345, 196, -86]}}, "conductivity_over_relaxation_time_1e18_per_ohm_m_s": {"300 K": [0.07, 0.68, 6.3, 52], "600 K": [0.65, 0.9, 5.8, 49], "900 K": [3.1, 3.2, 6.2, 46]}, "conductivity_over_relaxation_time_by_axis_1e18_per_ohm_m_s": {"best conducting": {"300 K": [0.18, 1.8, 17, 150], "600 K": [1.3, 2.2, 16, 140], "900 K": [6.2, 6.9, 17, 140]}, "second": {"300 K": [0.02, 0.18, 1.3, 2.4], "600 K": [0.5, 0.33, 0.82, 2.2], "900 K": [2.2, 2.0, 1.1, 2.1]}, "third": {"300 K": [0.0055, 0.048, 0.36, 0.85], "600 K": [0.16, 0.12, 0.25, 0.78], "900 K": [0.93, 0.84, 0.51, 0.83]}}, "undoped_seebeck_coefficient_microvolt_per_K": {"300 K": -133, "600 K": -79, "900 K": -52}, "undoped_seebeck_coefficient_with_scattering_by_density_of_states_microvolt_per_K": {"300 K": -306, "600 K": -120, "900 K": -86}, "undoped_seebeck_coefficient_by_axis_microvolt_per_K": {"best conducting": {"300 K": -547, "600 K": -336, "900 K": -247}, "second": {"300 K": 561, "600 K": 386, "900 K": 319}, "third": {"300 K": 249, "600 K": 349, "900 K": 356}}, "undoped_conductivity_over_relaxation_time_1e18_per_ohm_m_s": {"300 K": 0.011, "600 K": 0.64, "900 K": 3.1}, "undoped_conductivity_over_relaxation_time_by_axis_1e18_per_ohm_m_s": {"best conducting": {"300 K": 0.02, "600 K": 1.2, "900 K": 6.2}, "second": {"300 K": 0.011, "600 K": 0.53, "900 K": 2.2}, "third": {"300 K": 0.0024, "600 K": 0.16, "900 K": 0.94}}, "undoped_carriers_of_each_sign_per_cm3": {"300 K": 9.7e+16, "600 K": 6.3e+18, "900 K": 3.3e+19}, "fermi_level_above_the_conduction_band_bottom_eV": {"300 K": [-0.08, -0.02, 0.06, 0.22], "600 K": [-0.13, -0.1, 0.02, 0.22], "900 K": [-0.14, -0.12, -0.04, 0.22]}, "conductivity_mass_in_electron_masses": {"300 K": [0.41, 0.41, 0.45, 0.54], "600 K": [0.47, 0.47, 0.49, 0.57], "900 K": [0.52, 0.52, 0.53, 0.61]}, "seebeck_mass_in_electron_masses": {"300 K": [1.1, 1.1, 1.4, 1.5], "600 K": [1.5, 1.5, 1.6, 1.3], "900 K": [1.4, 1.4, 1.4, 1.1]}, "highest_power_factor_over_relaxation_time_1e10_W_per_m_K2_s": {"300 K": 23, "600 K": 46, "900 K": 58}, "doping_at_that_power_factor_per_cm3": {"300 K": 4e+20, "600 K": 3e+20, "900 K": 4e+20}, "seebeck_coefficient_at_that_power_factor_microvolt_per_K": {"300 K": -104, "600 K": -157, "900 K": -166}, "gap_of_these_bands_eV": 0.3}, "ground_state": {"method": "r²SCAN+rVV10", "program": "dft", "energy_above_hull_meV_per_atom": 18, "magnetic_order": "none"}, "notes_on_the_results": {"notes": ["The undoped crystal's own electrons and holes change the coefficient by 10 μV/K or more up to 10¹⁹ per cm³ at 600 K and up to 10²⁰ at 900 K, and the second set's often at heavier doping and lower temperature too. Those values hang on the gap, and on giving electrons and holes the same relaxation time. r²SCAN usually makes a gap too narrow. HSE06 gives these bands a gap of 0.70 eV.", "The bands have a gap of 0.30 eV, against a gap of 0.32 eV without spin–orbit coupling.", "Within 0.3 eV of their bottom, the conduction bands have minima at the zone-boundary point k = (0, 0, 0.5) (one valley) and at Γ (one valley, 0.11 eV higher). Here k is in the reciprocal axes of the conventional cell. Valleys with a barrier of under 15 meV between them count as one.", "The values without an axis are for grains of all orientations side by side. In so low a symmetry the axes are the conductivity's principal ones, which are found anew at each doping and temperature. It can conduct under 5% as well along the second and along the third as it does at best, so the coefficient there is of little use, and a few carriers of the other sign can set it.", "The remaining notes are on the crystal's structure and ground state.", "In r²SCAN+rVV10, a gap as narrow as this crystal's is often half the real one, or less."]}, "run_times": {"this_property": ["r²SCAN single point, 2 runs (6 atoms): 7 s (72 k-points) and 12 s (288 k-points) on 4 vCPUs (AMD EPYC).", "r²SCAN single point with band energies (6 atoms, 168 k-points, bands at 288 k-points): 7 s on 16 vCPUs (AMD EPYC).", "r²SCAN single point with band energies, 2 runs (6 atoms, 168 k-points): 11 s (bands at 10 k-points) and 12 s (bands at 51 k-points) on 4 vCPUs (AMD EPYC).", "r²SCAN+SOC single point with band energies, 3 runs (6 atoms, 144 k-points): from 9 s (bands at 255 k-points) to 15 s (bands at 183 k-points) on 16 vCPUs, summing to 34 s.", "BoltzTraP2, band interpolation and Boltzmann transport (6 atoms, 6 bands, 497 irreducible k-points): 6 s on 4 vCPUs (Intel Xeon).", "BoltzTraP2, band interpolation and search for valleys (6 atoms, 6 bands, 497 irreducible k-points): 4 s on 4 vCPUs (Intel Xeon).", "Together these used 14 vCPU-minutes."]}}